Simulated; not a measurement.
{"title": "PH₂C(CH₃)₃(g) → PHC(CH₃)₃* + H*, at two bonded surface atoms (bare Ge and bare Ge) on otherwise H-covered Ge(110)", "sort": "dissociative adsorption", "process": "epitaxy on Ge from the vapour, or its doping, pretreatment or contamination", "equation": "PH₂C(CH₃)₃(g) → PHC(CH₃)₃* + H*", "surface": "H-covered Ge(110): unreconstructed. Each dangling bond bears H, except at the reacting site. The site is two bonded surface atoms (Ge and Ge), which are bare. What it costs to uncover a site isn't counted. In the equation, * marks a group on the surface.", "molecules": ["tert-butylphosphine"], "series": [{"series": "dissociative adsorption, as the reaction changes (crystal: Ge; face: (110); cover of the other sites: H; at two bonded surface atoms (bare Ge and bare Ge))", "what_changes": "the reaction", "here": "PH₂C(CH₃)₃(g) → PHC(CH₃)₃* + H*"}, {"series": "dissociative adsorption, as the crystal changes (reaction: PH₂C(CH₃)₃(g) → PHC(CH₃)₃* + H*; face: (110); cover of the other sites: H; site: two bonded surface atoms)", "what_changes": "the crystal", "here": "Ge, at two bonded surface atoms (bare Ge and bare Ge)"}, {"series": "dissociative adsorption, as the face changes (reaction: PH₂C(CH₃)₃(g) → PHC(CH₃)₃* + H*; crystal: Ge; cover of the other sites: H)", "what_changes": "the face", "here": "(110), at two bonded surface atoms (bare Ge and bare Ge)"}], "method": {"slab": "The slab has 5 atomic layers, and was built at the bulk's r²SCAN+rVV10 lattice constants. Its lowest layer is held, as is the underside's ending of H. The top's reconstruction and cover were chosen, and weren't tested against others. For this record DFT relaxed all but the 24 held atoms of the slab's 82 (Ge₆₀H₂₂), in a periodic cell of 12.00 by 11.31 Å at 90° (1.36 nm²) that is 27.5 Å high.", "dft": "Plane-wave PAW DFT in our DFT code, with a cutoff of 510 eV (around which the plane waves fade out), a 2×2 mesh of k-points shifted from Γ by 0.5 and 0.5 of a step, Gaussian smearing of 0.02 eV and a dipole correction. Each gas is one molecule in a box, at the same cutoff. Structures were converged on r²SCAN+rVV10's own forces, to 0.03 eV/Å unless a doubt says otherwise, by our optimiser, in which a learned potential only chooses the next point. Each energy is then a single point with a search for lower electronic states, magnetic ones included. The values in HSE06-D3(BJ), rev-vdW-DF2 and RPBE are such single points on r²SCAN+rVV10's structures, and not those methods' own minima or saddles. RPBE has no dispersion term, so can put a state that dispersion binds, as it does a large adsorbed molecule, far too high.", "search": "Paths were searched with the potential PET-MAD (PET-MAD-S 1.6, learned from r²SCAN without spin), with D3(BJ) added. From 2 choices of reacting atoms it relaxed 112 poses with the bonds half made, tried to climb from 16 of them to saddles, and drove the bonds from 10 other starts, and found 23 paths, repeats included. 3 of the lowest paths were then tried in DFT. The record gives one that runs downhill from the gas if there is one, and otherwise the lowest, preferring those without side reactions. Each saddle has a negative curvature in DFT, and was followed down on both sides. A lower path, or another reaction altogether, may exist. Any barrier between the gas and the path's start wasn't searched for in DFT.", "clusters": "A value “on a cluster” is the slab's in HSE06-D3(BJ), plus the named method's less HSE06-D3(BJ)'s on C4H23Ge6P, which is cut from each structure around the reacting atoms, with H on its 10 cut bonds. A gas is its own cluster. Those runs are our DFT code's, all-electron and scalar-relativistic, with the functionals in x2c-TZVPPall with added diffuse functions, and with no counterpoise correction. Whatever the cluster leaves out, such as most of a molecule's binding by dispersion, stays the hybrid's. As a test of the cut, the change from r²SCAN+rVV10 to HSE06-D3(BJ) in the barrier differs by 0.05 eV between cluster and slab, or 5% of that value.", "zero_point_terms": "They are harmonic, from the vibrations of 12 atoms at and around the reacting bonds, with all the others held. Each is for r²SCAN+rVV10's own states, and needn't suit a method whose value is between others. None is given for a value whose free molecule isn't wholly among those atoms.", "warnings": "The optimiser's points go through the program's interface for dynamics, which can warn of a trajectory's energy whenever the search jumps to an unrelated structure. A real change of electronic state at a given structure shows against its single point, and is then listed as a doubt."}, "known_errors": ["This sort of step missed our check against measurements. Against 3 measured activation energies of hydrides' and HCl's sticking on Si(001) and Ge(001), with zero-point terms added and the lowest of our mechanisms for each, r²SCAN+rVV10 was off by 0.33 eV on average (98% of their mean size), and too low in each. On the same structures the error was 0.26 eV (77%) in HSE06-D3(BJ), 0.21 eV (62%) in rev-vdW-DF2, 0.19 eV (57%) in RPBE. An apparent activation energy of sticking is only a rough measure of the saddle's energy from the gas.", "In 94 random steps of this kind, a second search with two to four times the tries found a path more than 0.1 eV lower, or one with no barrier, in 6, where barriers averaged 1.0 eV. Six slower ones hadn't ended, and neither search can find a mechanism that wasn't among its routes.", "On our structures, mostly of non-metals, VASP's single points repeated 133 of r²SCAN+rVV10's barriers to 0.008 eV on average (1% of their mean size), and 159 reaction energies to 0.012 eV (1%). A finer k-mesh moved such values by under 0.01 eV on average (under 1%), and by 0.17 eV at most.", "Energies are electronic ones, extrapolated to no smearing, with no zero-point, thermal or entropy terms and no spin–orbit coupling. They hold for this slab and coverage, and the slab's size wasn't varied for this case."], "reacting_bonds": {"site_and_mechanism": "PHC(CH₃)₃ goes to a surface Ge atom and H to the other", "bonds_to_form": ["P83–Ge4", "H97–Ge8"], "bonds_to_break": ["P83–H97"]}, "outcome": "One saddle was found on the path.", "values": [{"quantity": "barrier", "definition": "The energy of the saddle less that of the adsorbed complex. The path itself starts 0.25 eV above the latter, and no barrier between those two was calculated.", "eV": {"r²SCAN+rVV10": 0.98, "HSE06-D3(BJ)": 1.12, "rev-vdW-DF2": 1.02, "RPBE": 0.94, "ωB97M-V on a cluster": 1.37}, "agreement": "The slab's 3 methods with dispersion span 0.14 eV, or 14% of r²SCAN+rVV10's value.", "zero_point_term_to_add_eV": {"r²SCAN+rVV10": -0.12}}, {"quantity": "saddle's energy from the gas", "definition": "The energy of the saddle less that of the reactants apart. It's negative where the saddle lies below the gas's level.", "eV": {"r²SCAN+rVV10": -0.4, "HSE06-D3(BJ)": -0.45, "rev-vdW-DF2": -0.1, "RPBE": 0.69, "ωB97M-V on a cluster": -0.06}, "agreement": "The slab's 3 methods with dispersion agree on the sign, and span 0.35 eV, or 88% of r²SCAN+rVV10's value. RPBE, without dispersion, has the opposite sign to r²SCAN+rVV10."}, {"quantity": "reverse barrier", "definition": "The energy of the saddle less that of the path's end.", "eV": {"r²SCAN+rVV10": 1.05, "HSE06-D3(BJ)": 1.12, "rev-vdW-DF2": 0.95, "RPBE": 0.93, "ωB97M-V on a cluster": 1.43}, "agreement": "The slab's 3 methods with dispersion span 0.17 eV, or 16% of r²SCAN+rVV10's value.", "zero_point_term_to_add_eV": {"r²SCAN+rVV10": -0.07}}, {"quantity": "adsorption energy", "definition": "The energy of the adsorbed complex less that of the reactants apart. It's negative where the gas binds. In that state Ge4–P83 formed already, though none of the step's bonds has parted. Only places near the reacting sites were searched.", "eV": {"r²SCAN+rVV10": -1.37, "HSE06-D3(BJ)": -1.57, "rev-vdW-DF2": -1.12, "RPBE": -0.25, "ωB97M-V on a cluster": -1.44}, "agreement": "The slab's 3 methods with dispersion agree on the sign, and span 0.45 eV, or 33% of r²SCAN+rVV10's value. RPBE, without dispersion, has the same sign as r²SCAN+rVV10."}, {"quantity": "reaction energy", "definition": "The energy of the path's end less that of the reactants apart. It's negative where the step releases energy. The product is the minimum in which this path ends, and may not be the lowest.", "eV": {"r²SCAN+rVV10": -1.44, "HSE06-D3(BJ)": -1.56, "rev-vdW-DF2": -1.04, "RPBE": -0.24, "ωB97M-V on a cluster": -1.49}, "agreement": "The slab's 3 methods with dispersion agree on the sign, and span 0.52 eV, or 36% of r²SCAN+rVV10's value. RPBE, without dispersion, has the same sign as r²SCAN+rVV10."}, {"quantity": "reaction energy to the lowest product found", "definition": "The same equation's energy, to the lowest product of a separate search over sites and conformers, which a learned potential proposed and DFT relaxed. No path to that product was calculated. This case's series take this value. Its route or site, before it relaxed: PHC(CH₃)₃ goes to a surface Ge atom and H to the other. In it Ge4 is bonded to H97, Ge16, Ge7 and Ge8; Ge8 is bonded to P83, Ge4, Ge5 and Ge20; P83 is bonded to H98, C84 and Ge8; H97 is bonded to Ge4.", "eV": {"r²SCAN+rVV10": -1.79, "HSE06-D3(BJ)": -1.95, "rev-vdW-DF2": -1.38, "RPBE": -0.57}, "agreement": "The slab's 3 methods with dispersion agree on the sign, and span 0.57 eV, or 32% of r²SCAN+rVV10's value. RPBE, without dispersion, has the same sign as r²SCAN+rVV10."}], "rate_constants": {"about": "log₁₀ of rates in s⁻¹ over one saddle at one site, by harmonic transition-state theory. Each takes its method's energies, and r²SCAN+rVV10's quantum vibrations of the atoms that the zero-point terms cover, with those under 50 cm⁻¹ raised to that. The spread is that of the methods with dispersion. It isn't the whole error, since tunnelling, other paths, anharmonic motion and the other atoms' entropy are left out. None is given where a barrier is too low for the theory, or from a molecule that the method binds by under 3kT. They haven't been checked against measurements, and aren't rates of growth or etching.", "tables": [{"of": "From the adsorbed complex over the saddle. The molecule can desorb instead, so this doesn't rank gases by how readily they react.", "rates": [{"celsius": 300, "log10_per_second": {"r²SCAN+rVV10": 5.1, "HSE06-D3(BJ)": 3.9, "rev-vdW-DF2": 4.8, "RPBE": 5.5, "ωB97M-V on a cluster": 1.7}, "spread_in_decades": 3.4}, {"celsius": 400, "log10_per_second": {"r²SCAN+rVV10": 6.3, "HSE06-D3(BJ)": 5.2, "rev-vdW-DF2": 6.0, "RPBE": 6.6, "ωB97M-V on a cluster": 3.4}, "spread_in_decades": 2.9}, {"celsius": 500, "log10_per_second": {"r²SCAN+rVV10": 7.2, "HSE06-D3(BJ)": 6.3, "rev-vdW-DF2": 6.9, "RPBE": 7.4, "ωB97M-V on a cluster": 4.6}, "spread_in_decades": 2.6}]}, {"of": "Backwards from the path's end over the saddle.", "rates": [{"celsius": 300, "log10_per_second": {"r²SCAN+rVV10": 4.1, "HSE06-D3(BJ)": 3.5, "rev-vdW-DF2": 5.0, "RPBE": 5.2, "ωB97M-V on a cluster": 0.8}, "spread_in_decades": 4.2}, {"celsius": 400, "log10_per_second": {"r²SCAN+rVV10": 5.4, "HSE06-D3(BJ)": 4.9, "rev-vdW-DF2": 6.2, "RPBE": 6.3, "ωB97M-V on a cluster": 2.6}, "spread_in_decades": 3.6}, {"celsius": 500, "log10_per_second": {"r²SCAN+rVV10": 6.4, "HSE06-D3(BJ)": 6.0, "rev-vdW-DF2": 7.1, "RPBE": 7.2, "ωB97M-V on a cluster": 4.0}, "spread_in_decades": 3.1}]}]}, "states": {"about": "All of these are r²SCAN+rVV10's, unless a key names another method. An atom's number is its place in the cell, and a bonded neighbour is any atom within about 1.3 times the sum of the covalent radii, which at a saddle can be a mere contact. Energies count from the surface before the step, with any arriving gas far away. An imaginary wavenumber is from DFT's curvature along a direction that the optimiser's model gave, so its size is a lower limit. Stiff vibrations are the harmonic ones above 1300 cm⁻¹, of the atoms around the reacting bonds alone. Bader's charges are left out where their basins were doubtful, and on a slab with covalent bonds between like atoms, where their signs can mislead. Löwdin's are on another scale, and are too positive by the electrons that their orbitals miss, as their mean shows. A slab's gap and edges are those of the whole thin slab at its k-points, surface states and underside included, so they aren't the material's own. Those points omit Γ, so they can overstate even the slab's gap, and serve only to compare states. Where a molecule has no bound empty level, its LUMO is a state of its box. The dipole is the whole cell's, and is positive where its positive end is on top.", "in_order": [{"state": "the surface before the step", "is": "a minimum", "stiff_vibrations_per_cm": [2015, 2043], "bonded_neighbours_Å": {"Ge4": "Ge8 2.43, Ge7 2.43, Ge16 2.43", "Ge8": "Ge4 2.43, Ge5 2.50, Ge20 2.57"}, "loewdin_charges_e": {"Ge4": 0.18, "Ge8": -0.08, "mean of all atoms": 0.03}, "gap_eV": {"r²SCAN+rVV10": 0.98, "HSE06-D3(BJ)": 1.33}, "band_edges_from_the_vacuum_eV": {"r²SCAN+rVV10": {"highest_filled": -5.0, "lowest_empty": -4.02}, "HSE06-D3(BJ)": {"highest_filled": -5.14, "lowest_empty": -3.81}}, "dipole_e_Å": -0.06}, {"state": "the arriving gas", "is": "a molecule of PC₄H₁₁", "lengths_Å": {"P83–H97": 1.42}, "stiff_vibrations_per_cm": [2367, 2375], "bonded_neighbours_Å": {"P83": "H98 1.42, H97 1.42, C84 1.88", "H97": "P83 1.42"}, "loewdin_charges_e": {"P83": 0.2, "H97": 0.01, "mean of all atoms": 0.03}, "homo_lumo_gap_eV": {"r²SCAN+rVV10": 5.8, "HSE06-D3(BJ)": 6.06}}, {"state": "the adsorbed complex", "is": "a minimum off the path, the lowest that was found with the gas whole, which may lie at another site", "energy_eV": -1.37, "lengths_Å": {"P83–H97": 1.41, "P83–Ge4": 2.39, "P83–Ge7": 3.58}, "stiff_vibrations_per_cm": [1985, 2020, 2424, 2446], "bonded_neighbours_Å": {"Ge4": "P83 2.39, Ge7 2.46, Ge16 2.47, Ge8 2.50", "Ge7": "H78 1.55, Ge19 2.43, Ge6 2.44, Ge4 2.46", "P83": "H98 1.41, H97 1.41, C84 1.85, Ge4 2.39", "H97": "P83 1.41"}, "loewdin_charges_e": {"Ge4": 0.04, "Ge7": 0.06, "P83": 0.59, "H97": 0.04, "mean of all atoms": 0.03}, "gap_eV": {"r²SCAN+rVV10": 1.99, "HSE06-D3(BJ)": 2.34}, "dipole_e_Å": 0.7}, {"state": "the path's start", "is": "a minimum", "energy_eV": -1.13, "lengths_Å": {"P83–Ge4": 2.45, "H97–Ge8": 3.11, "P83–H97": 1.41}}, {"state": "the saddle", "is": "a saddle", "energy_eV": -0.4, "lengths_Å": {"P83–Ge4": 2.36, "H97–Ge8": 1.85, "P83–H97": 1.72}, "angles_deg": {"H97–P83–Ge4": 80, "P83–H97–Ge8": 118}, "imaginary_wavenumber_per_cm": 771, "stiff_vibrations_per_cm": [2004, 2022, 2416], "bonded_neighbours_Å": {"Ge4": "P83 2.36, Ge16 2.44, Ge7 2.44, Ge8 2.48", "Ge8": "H97 1.85, Ge5 2.46, Ge20 2.46, Ge4 2.48", "P83": "H98 1.41, H97 1.72, C84 1.89, Ge4 2.36", "H97": "P83 1.72, Ge8 1.85"}, "loewdin_charges_e": {"Ge4": 0.04, "Ge8": -0.11, "P83": 0.33, "H97": 0.05, "mean of all atoms": 0.03}, "gap_eV": {"r²SCAN+rVV10": 1.97, "HSE06-D3(BJ)": 2.36}, "dipole_e_Å": 0.43}, {"state": "the path's end", "is": "a minimum", "energy_eV": -1.44, "lengths_Å": {"P83–Ge4": 2.35, "H97–Ge8": 1.54, "P83–H97": 3.29}, "stiff_vibrations_per_cm": [2033, 2036, 2048, 2366], "bonded_neighbours_Å": {"Ge4": "P83 2.35, Ge7 2.45, Ge8 2.45, Ge16 2.50", "Ge8": "H97 1.54, Ge20 2.42, Ge5 2.44, Ge4 2.45", "P83": "H98 1.42, C84 1.88, Ge4 2.35", "H97": "Ge8 1.54"}, "loewdin_charges_e": {"Ge4": 0.05, "Ge8": 0.08, "P83": 0.17, "H97": -0.02, "mean of all atoms": 0.03}, "gap_eV": {"r²SCAN+rVV10": 2.05, "HSE06-D3(BJ)": 2.43}, "dipole_e_Å": 0.18}]}, "structures": {"about": "Positions in Å of the reacting groups and the atoms that hold them, with the vacuum along +z. The slab is periodic in its plane, so two bonded atoms may be printed a cell apart. The minima and saddles are r²SCAN+rVV10's.", "the path's start": "Ge4 2.15 4.46 15.06; Ge5 5.89 4.35 15.18; Ge7 0.00 5.63 15.19; Ge8 4.07 6.00 15.56; Ge16 2.02 2.79 13.25; Ge20 4.01 7.02 13.29; P83 2.42 3.73 17.38; C84 1.60 2.72 18.73; C85 1.97 1.24 18.57; H86 1.44 0.66 19.33; H87 1.68 0.85 17.59; H88 3.04 1.08 18.70; C89 2.14 3.25 20.06; H90 1.71 2.65 20.87; H91 3.23 3.16 20.12; H92 1.86 4.29 20.22; C93 0.09 2.93 18.63; H94 -0.40 2.40 19.45; H95 -0.17 3.99 18.71; H96 -0.31 2.55 17.70; H97 2.36 5.01 17.96; H98 3.79 3.45 17.56", "the saddle": "Ge4 2.07 4.34 15.09; Ge5 5.94 4.31 15.16; Ge7 0.01 5.63 15.18; Ge8 4.03 5.84 15.37; Ge16 2.00 2.76 13.24; Ge20 4.01 7.09 13.26; P83 2.59 4.04 17.38; C84 1.67 3.11 18.74; C85 1.99 1.62 18.66; H86 1.42 1.08 19.43; H87 1.72 1.20 17.69; H88 3.05 1.43 18.83; C89 2.16 3.68 20.07; H90 1.66 3.16 20.89; H91 3.24 3.56 20.19; H92 1.92 4.75 20.16; C93 0.18 3.36 18.56; H94 -0.37 2.91 19.39; H95 -0.06 4.43 18.54; H96 -0.19 2.92 17.63; H97 3.39 5.53 17.08; H98 3.79 3.30 17.32", "the path's end": "Ge4 2.03 4.28 15.36; Ge5 5.99 4.29 15.17; Ge7 0.00 5.64 15.23; Ge8 4.01 5.70 15.15; Ge16 2.01 2.82 13.33; Ge20 4.01 7.09 13.18; P83 2.55 4.01 17.64; C84 1.56 2.77 18.66; C85 1.94 1.32 18.40; H86 1.31 0.65 19.00; H87 1.80 1.06 17.35; H88 2.98 1.14 18.66; C89 1.89 3.13 20.12; H90 1.37 2.43 20.79; H91 2.96 3.04 20.32; H92 1.58 4.14 20.37; C93 0.07 3.01 18.41; H94 -0.53 2.41 19.09; H95 -0.20 4.06 18.56; H96 -0.20 2.73 17.39; H97 4.08 6.63 16.38; H98 3.72 3.22 17.43"}, "run_times": ["relaxations with the learned potential PET-MAD and D3(BJ) (82 atoms): 18 s on 8 vCPUs (Intel Xeon).", "search for the step's paths with the learned potential PET-MAD and D3(BJ) (98 atoms): 1,929 s on 16 vCPUs (AMD EPYC).", "r²SCAN+rVV10 relaxation in our DFT code, with the learned potential PET-MAD choosing the steps, 7 runs (82 to 98 atoms): 79 to 312 s each on 16 vCPUs (AMD EPYC, AMD EPYC 9755, Intel Xeon).", "r²SCAN+rVV10 single point in our DFT code, with a search for lower electronic states, 10 runs (82 to 98 atoms): 123 to 575 s each on 16 vCPUs (AMD EPYC, AMD EPYC 9755, Intel Xeon).", "r²SCAN+rVV10 relaxation of a molecule in our DFT code, with the learned potential PET-MAD choosing the steps (16 atoms): 19 s on 8 vCPUs (AMD EPYC).", "r²SCAN+rVV10 single point of a molecule in our DFT code, with a search for lower electronic states (16 atoms): 26 s on 8 vCPUs (AMD EPYC).", "r²SCAN+rVV10 search for saddles and their ends in our DFT code, with the learned potential PET-MAD choosing the steps (98 atoms): 1,850 s on 16 vCPUs (Intel Xeon).", "search for the lowest product with the learned potential PET-MAD and D3(BJ) (98 atoms): 289 s on 16 vCPUs (Intel Xeon).", "rev-vdW-DF2 single point in our DFT code, with a search for lower electronic states, 2 runs (82 to 98 atoms): 182 to 272 s each on 16 vCPUs (AMD EPYC, AMD EPYC 9755).", "RPBE single point in our DFT code, with a search for lower electronic states, 2 runs (82 to 98 atoms): 151 to 160 s each on 16 vCPUs (AMD EPYC 9755, Intel Xeon).", "HSE06-D3(BJ) single point in our DFT code, with a search for lower electronic states (98 atoms): 740 s on 16 vCPUs (AMD EPYC).", "ωB97M-V single point in our DFT code, with a search for lower electronic states (98 atoms): 2,769 s on 16 vCPUs (AMD EPYC).", "rev-vdW-DF2 single point of a molecule in our DFT code, with a search for lower electronic states (16 atoms): 16 s on 8 vCPUs (AMD EPYC).", "RPBE single point of a molecule in our DFT code, with a search for lower electronic states (16 atoms): 11 s on 8 vCPUs (AMD EPYC).", "HSE06-D3(BJ) single point of a molecule in our DFT code, with a search for lower electronic states (16 atoms): 23 s on 8 vCPUs (AMD EPYC).", "HSE06-D3(BJ) single point in our DFT code, with a search for lower electronic states (82 atoms): 23 s on one H200.", "rev-vdW-DF2 single points on 3 structures in our DFT code, with a search for lower electronic states (98 atoms): 727 s on 16 vCPUs (AMD EPYC 9755).", "RPBE single points on 3 structures in our DFT code, with a search for lower electronic states (98 atoms): 235 s on 16 vCPUs (AMD EPYC).", "HSE06-D3(BJ) single points on 3 structures in our DFT code, with a search for lower electronic states (98 atoms): 8,254 s on 16 vCPUs (Intel Xeon).", "r²SCAN+rVV10 force constants by finite differences in our DFT code, 4 runs (82 to 98 atoms): 974 to 2,562 s each on 16 vCPUs (AMD EPYC, Intel Xeon).", "r²SCAN+rVV10 force constants by finite differences in our DFT code (16 atoms): 73 s on 8 vCPUs (AMD EPYC).", "single points of a molecule or a capped cluster in HSE06-D3(BJ), ωB97M-V, r²SCAN+rVV10, in a triple-zeta basis, in our DFT code, 5 runs (16 to 34 atoms): 13 to 70 s each on 8 vCPUs (AMD EPYC, Intel Xeon)."]}